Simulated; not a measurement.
{"defect": "Si in place of Hf", "place": "2.4 Å into the amorphous HfO₂ from interface 2, the lower (001) face of Si under HfO₂", "stack": "HfO₂ on Si(001)", "series": ["Si on the Hf site of amorphous HfO₂ in a stack of HfO₂ on Si(001), by its depth at interface 2, the lower (001) face of Si under HfO₂"], "model": "The clean cell has 237 atoms and is 10.9 × 10.9 Å in the plane. It repeats 17 Å of Si and 14 Å of amorphous HfO₂, with no vacuum. The cell is a periodic stack of 17 Å of Si(001), at its own r²SCAN lattice in the plane, and 14 Å of amorphous HfO₂, of about 10.0 g/cm³. The channel's two faces have 24 Si–O and 4 Si–H bonds, and 2 Si–Si between their own atoms. The film has just enough oxygen to close every shell. The learned potentials NEP89 and PET-MAD melted the film and cooled it over about 160 ps, with restraints that kept the faces' chosen bonds, the layers and a small dipole, and kept it from crystallising. It was chosen from several such quenches for a clean gap and a weak field in the channel, in r²SCAN. r²SCAN made and undid 24 defects in it, to let it settle, and relaxed its atoms and its period. A real interface has many local structures, and this is only one model.", "method": "Plane-wave PAW DFT in our DFT code, with waves that fade out about a cutoff of 510 eV and end at 561, the one k-point (¼, ¼, ¼) and 0.01 eV of Gaussian smearing. The meta-GGA r²SCAN and the screened hybrid HSE06 each relaxed all the atoms, at a fixed lattice. The learned potential PET-MAD, which knows no charge, relaxed 42 starts near this site and proposed 19 forms. Rough neutral single points, and then the relaxed states' orbitals, suggested which charges could be stable with the Fermi level between about -1.6 and 2.7 eV on HSE06's scale below. No charge past ±4 was tried, nor past ±2 in a cell that differs from the clean one only by an O atom or an added H. r²SCAN relaxed the likeliest forms, and some that were built by rule, with the charge 0, −1 or −2. In each charge that it held, it also relaxed any new form among the lowest two that another learned potential found from those forms and 32 or more distortions. That search had two rounds, whose starts and forms are counted together, repeats included. The second had more and other distortions, and handed up to twice as many forms to r²SCAN. HSE06 relaxed the lowest of them and further starts, with the charge 0 or −1. Each charge's lowest state was then solved again, in every functional, with a free spin and a search for lower electronic states. A charge counts only if it stays at the defect. Its periodic images are removed by this study's own solution of Komsa and Pasquarello's model, with a Gaussian charge and a fitted dipole between layers of calculated permittivity, lined up at the far atoms. As a check, HSE06 relaxed each state again in a cell of twice the area, without that search. A layer's band edges are calculated apart, in the same functional on a k-mesh, and lined up by the potential at its inner atoms. They are the bulk material's, and lack a thin layer's confinement, though a monolayer's are those of the lone sheet. A crystal's have r²SCAN's shift from spin–orbit coupling, which nothing else has, and a glass's lie in the tails of its bands. No energy has vibrations or temperature.", "known_errors": "Against 10 measured levels of dangling bonds at Si and SiC under SiO₂, HSE06 was 0.58 eV off on average (28% of the gap). That failed our check, as it did no better between like cases than predicting no change. On Si its +1/0 levels were on average 0.31 eV too low (28%), and its 0/−1 levels 0.13 eV too high (12%). On SiC those of a C adatom over a second-layer C, which may not be the measured centre, were 2.01 eV too high (62%). Against 46 measured levels of main-group defects in bulk crystals, placed in the middle of such stacks' channels, HSE06 gave a value for 43, and was 0.13 eV off on average (7% of the gap). That missed our marks, but beat predicting no change between like cases. Against 24 measured levels of transition metals placed likewise, HSE06 was 0.18 eV off on average (13% of the gap). That passed our check. Against 9 measured levels in insulators, which are less surely assigned, HSE06 gave a value for 7, and was 0.54 eV off on average (8% of the insulator's calculated gap), mostly too low. That missed our marks, but beat predicting no change between like cases. Against 36 measured valence offsets at insulators, HSE06 was 0.73 eV off on average (36% of their size), mostly too low. That missed our marks, but beat predicting no change between like cases. HSE06's isotropic hyperfine couplings were a median of 22% from 9 measured ones. That missed our marks, but beat predicting no change between like cases. This stack's HSE06 barrier for holes from Si into amorphous HfO₂, as a mean over its interfaces, is 0.20 eV (8%) under the median of 6 laboratories' measurements, which span 0.6 eV. This stack's HSE06 barrier for electrons from the valence edge of Si into amorphous HfO₂, as a mean over its interfaces, is 0.07 eV (2%) under one laboratory's measurement. A 4×4 k-mesh moved r²SCAN's formation energies of seven defects by up to 0.03 eV (about 1%) in a stack on Si that is 12 Å wide, and a Si vacancy's by 0.18 eV (about 5%) in one of 11 Å. The search for forms had one round unless the method says two, and it can miss a lower one, above all in a glass. After one round, a harder search put some charge over 0.1 eV lower in r²SCAN in 18 of 70 random defects, by 0.55 eV on average (19% of those formation energies) and up to 1.3. After two, a third round did so in 8 of 50 others, by 0.47 eV on average (23% of those formation energies) and up to 1.0. A state with fewer than two unpaired electrons had our DFT code's light search for lower electronic states, and its standard one lowered none of 180 such states. In 139 defects, VASP's r²SCAN levels on the same structures differed by 0.02 eV on average (0.8% of the first layer's HSE06 gap).", "notes": ["None of the other charges that were tried gave HSE06 a deep level in that range. This cell can't show a shallow level.", "The defect may have further levels in its own layer's wider gap, since a charge whose orbital lies in the bands of Si can't be kept on it here."], "conventions": "Edges, levels and orbitals count from each functional's own valence edge of Si, where that layer comes nearest to the defect. A formation energy has the Fermi level there, and exchanges atoms with Si and hcp Hf. A solid element has its r²SCAN structure, a dense k-mesh, and no spin unless it's Cr, Mn, Fe, Co or Ni. A hybrid's energy for a metal is a doubtful zero, as the program often warned there of an unstable state, and its search lowered Co and Ni by 0.1 to 0.3 eV an atom. Atoms keep their numbers in the clean stack. The near atoms' places count from the defect's centre, with z across the layers. Each is at its periodic image nearest that, so a bond may cross the cell's edge. An IAO charge is an atom's charge in our DFT code's intrinsic atomic orbitals.", "the_site_in_the_clean_stack_in_HSE06": {"atoms": [{"atom": "Hf153", "bonds_angstrom": ["O 1.979", "O 2.043", "O 2.057", "O 2.061", "O 2.250", "O 2.507", "O 2.761"], "iao_charge": 1.58}]}, "band_edges_eV": {"HSE06": {"Si": {"valence": 0.0, "conduction": 1.13}, "amorphous HfO₂": {"valence": -2.79, "conduction": 2.77}}, "HISS": {"Si": {"valence": 0.0, "conduction": 1.41}, "amorphous HfO₂": {"valence": -3.14, "conduction": 3.21}}, "TASK": {"Si": {"valence": 0.0, "conduction": 1.0}, "amorphous HfO₂": {"valence": -2.53, "conduction": 2.79}}, "r²SCAN": {"Si": {"valence": 0.0, "conduction": 0.76}, "amorphous HfO₂": {"valence": -2.26, "conduction": 2.19}}, "G₀W₀ from HSE06, in the bulk crystal, on HSE06's scale, with no like correction to the defect's levels": {"known_error": "G₀W₀'s edges aren't shown to be better than the hybrids'. It has no vertex terms or vibrations, its gap of Si is 1.41 eV, or 26% over the 1.12 measured at room temperature, and a start from r²SCAN made seven crystals' gaps 6 to 15% narrower.", "Si": {"valence": -0.55, "conduction": 0.86}}}, "lowest held charges as the Fermi level rises through the gap of Si": {"HSE06": ["0"], "HISS": ["0"], "TASK": ["0"], "r²SCAN": ["0"]}, "charge_states": [{"charge": "0", "formation_energy_eV": {"HSE06": 3.19, "HISS": 3.29, "r²SCAN": 3.38}, "in_HSE06": {"net_spin_moment_mu_B": 0, "atoms": [{"atom": "Si238", "bonds_angstrom": {"O181": 1.637, "O126": 1.664, "O152": 1.672, "O204": 1.696}, "bond_angles_degrees": [96.2, 97.1, 105.9, 106.2, 121.0, 132.2], "iao_charge": 1.72}, {"atom": "O158", "bonds_angstrom": {"Hf169": 1.979, "Hf147": 2.282, "Hf143": 2.33}, "bond_angles_degrees": [99.8, 129.4, 130.7], "iao_charge": -0.81, "iao_charge_in_the_clean_stack": -0.84}, {"atom": "Hf215", "bonds_angstrom": {"O233": 1.924, "O221": 1.977, "O151": 1.996, "O161": 2.096, "O128": 2.329}, "iao_charge": 1.61, "iao_charge_in_the_clean_stack": 1.61}], "new_bonds_angstrom": {"O126–Si238": 1.66, "O152–Si238": 1.67, "O181–Si238": 1.64, "O204–Si238": 1.7}, "broken_bonds_angstrom": {"O158–Hf215": 3.0}, "largest_move_of_a_host_atom_angstrom": {"within 5 Å": 0.67, "beyond": 0.42}, "included_correction_for_periodic_images_eV": 0.0, "near_atoms_angstrom": {"Si238": [0.0, 0.0, 0.0], "O181": [-1.63, 0.16, 0.07], "O126": [0.84, -0.72, 1.24], "O152": [0.62, 1.55, -0.14], "O204": [0.03, -1.34, -1.04], "O133": [0.15, 1.01, -2.52], "O116": [-0.11, 0.95, 2.79], "Si8": [0.92, -0.3, 2.83], "O230": [2.92, 0.54, -1.05], "Hf129": [-0.42, -0.93, -3.2], "Hf211": [-2.95, 1.6, -0.49], "Hf147": [-0.25, -3.38, -0.33], "Hf223": [1.84, 2.18, -1.86], "O123": [-1.74, 2.59, 1.43], "O131": [-1.59, 2.9, -1.32], "Hf169": [-0.48, 3.66, 0.07], "O125": [-0.79, -3.28, 1.56], "O151": [-0.21, -4.26, -2.27], "O221": [-1.02, 3.91, -3.74], "O158": [-1.26, -5.42, -0.13], "Hf143": [-3.49, -4.76, -0.11], "Hf215": [-1.74, -5.25, -3.08], "O233": [-2.52, -3.99, -4.31], "O161": [-3.45, 5.26, -1.94], "O128": [-0.29, -5.05, -4.9]}}, "change of HSE06's formation energy in a cell of twice the area, eV": -0.08, "higher_forms_without_the_electronic_search": {"HSE06": [{"eV_higher": 0.13, "net_spin_moment_mu_B": 0, "new_bonds_angstrom": {"O126–Si238": 1.64, "O152–Si238": 1.64, "Hf179–O181": 2.02, "O204–Si238": 1.67, "O230–Si238": 1.69}, "broken_bonds_angstrom": {"Hf147–O158": 2.87}}], "r²SCAN": [{"eV_higher": 0.08, "net_spin_moment_mu_B": 0, "new_bonds_angstrom": {"O126–Si238": 1.64, "O152–Si238": 1.64, "Hf179–O181": 2.03, "O204–Si238": 1.67, "O230–Si238": 1.69}, "broken_bonds_angstrom": {"Hf147–O158": 2.86}}, {"eV_higher": 0.37, "net_spin_moment_mu_B": 0, "new_bonds_angstrom": {"O126–Hf147": 2.07, "O133–Si238": 1.68, "O152–Si238": 1.64, "O181–Si238": 1.63, "O204–Si238": 1.66}, "broken_bonds_angstrom": {"Hf147–O158": 3.05}}, {"eV_higher": 0.54, "net_spin_moment_mu_B": 0, "new_bonds_angstrom": {"Si5–Si8": 2.48, "Si16–O116": 1.66, "O126–Si238": 1.64, "O152–Si238": 1.67, "Hf179–O181": 2.6, "O181–Si238": 1.65, "O204–Si238": 1.68}, "broken_bonds_angstrom": {"Si5–O116": 3.51, "Si8–Si16": 3.02, "O158–Hf215": 2.93}}, {"eV_higher": 0.82, "net_spin_moment_mu_B": 0, "new_bonds_angstrom": {"Si5–Si8": 2.51, "Si13–O116": 1.71, "O116–Hf169": 2.66, "O126–Si238": 1.65, "O152–Si238": 1.68, "Hf179–O181": 2.58, "O181–Si238": 1.66, "O204–Si238": 1.68}, "broken_bonds_angstrom": {"Si5–Si13": 2.99, "Si8–O116": 3.35, "O158–Hf215": 3.12}}]}}], "to_add_to_HSE06's_formation_energies_eV": {"with Hf from amorphous HfO₂ that is in equilibrium with the element O": -10.39}, "charges_tried_and_not_held": {"HSE06": {"−1": "an electron lay in the stack's own empty states, wholly or in part"}, "r²SCAN": {"−1": "an electron lay in the stack's own empty states, wholly or in part", "−2": "an electron lay in the stack's own empty states, wholly or in part"}}, "agreement_of_the_functionals": {"formation_energies_of_one_sign": "1 of 1"}, "run_times": ["r²SCAN relaxation in our DFT code, 11 runs (237 atoms): 120 to 556 s each on 16 vCPUs (AMD EPYC, AMD EPYC 9755, Intel Xeon, Intel Xeon 6975P-C).", "search of the defect's forms with the learned potential PET-MAD, 2 runs (237 atoms): 316 to 400 s each on 16 vCPUs (AMD EPYC).", "r²SCAN single point with a search for lower states in our DFT code, 2 runs (237 atoms): 243 to 939 s each on 16 vCPUs (AMD EPYC, Intel Xeon).", "r²SCAN rough single points on the proposed forms in our DFT code, 6 runs (237 atoms): 41 to 571 s each on 16 vCPUs (AMD EPYC, Intel Xeon).", "relaxations with a learned potential, and not DFT, 2 runs (237 atoms): 11 to 15 s each on one shared H100.", "HSE06 relaxation in our DFT code, 3 runs (237 atoms): 712 to 1,033 s each on 16 vCPUs (AMD EPYC, Intel Xeon 6975P-C).", "HSE06 single point with a search for lower states in our DFT code, 2 runs (237 atoms): 1,194 to 1,972 s each on 32 vCPUs (AMD EPYC, Intel Xeon).", "HSE06 relaxation in our DFT code (237 atoms): 4,456 s on 32 vCPUs (Intel Xeon).", "HISS single point with a search for lower states in our DFT code (237 atoms): 79 s on one H100.", "HISS single point with a search for lower states in our DFT code (237 atoms): 1,365 s on 32 vCPUs (AMD EPYC).", "TASK single point with a search for lower states in our DFT code, 2 runs (237 atoms): 240 to 539 s each on 16 vCPUs (AMD EPYC, AMD EPYC 9755).", "r²SCAN relaxation in our DFT code (237 atoms): 15 s on one H100.", "HSE06 relaxation in our DFT code (474 atoms): 61 s on one H200.", "HSE06 relaxation in our DFT code (474 atoms): 68 s on one H100."]}